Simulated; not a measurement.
{"formula": "Nb4GaSnC2", "space_group": "P-6m2", "property": "phonon-limited electrical resistivity", "method": {"name": "Harmonic phonons and their coupling to the electrons by linear response in r²SCAN, without spin–orbit coupling, and then the Boltzmann equation, whose result our own script scales to the converged plasma energy", "program": "dft", "known_error": "In our tests it gave 0.35 to 1.6 times the measured resistivities of 37 compounds, and typically 0.85 times."}, "notes": ["The mesh of phonons stands for a supercell 13 Å wide. The electrons' smearing of 0.4 eV, with which the phonons were calculated, can hide a weak charge-density wave. For the sums over the Fermi surface, the phonons and their coupling were interpolated onto a much denser mesh.", "The resistivity that is given without an axis is the inverse of the conductivity's mean over directions, the mean free path is a mean too, and the plasma energy a root mean square.", "In our tests on 20 superconductors, λ in r²SCAN was typically 1.5 times the value inferred from experiment."], "caution": "Some of these results are doubtful; see the notes after them.", "values": {"resistivity_300K_microohm_cm": 27, "resistivity_by_axis_300K_microohm_cm": {"a": 20, "c": 90}, "resistivity_rise_300K_percent_per_K": 0.4, "resistivity_77K_microohm_cm": 3.4, "resistivity_of_8nm_wire_along_best_of_three_axes_300K_microohm_cm": 28, "current_weighted_mean_free_path_300K_nm": 5.1, "drude_lifetime_300K_fs": 7.9, "electronic_thermal_conductivity_by_wiedemann_franz_300K_W_per_m_K": 28, "plasma_energy_eV": 4.8, "plasma_energy_by_axis_eV": {"a": 5.6, "c": 2.6}, "root_mean_square_fermi_speed_1e6_m_per_s": 0.54, "states_of_both_spins_at_fermi_level_per_eV_per_atom": 0.46, "electron_phonon_coupling_lambda": 0.6, "transport_electron_phonon_coupling": 0.61, "phonon_energy_below_which_half_of_the_transport_coupling_lies_meV": 21, "phonon_energy_below_which_half_of_the_resistivity_at_77K_lies_meV": 17}, "structure": {"cell": {"a": 3.198, "c": 13.68}, "sites": [["Nb", "2g", 0, 0, 0.3294], ["Nb", "2h", "1/3", "2/3", 0.1561], ["Ga", "1a", 0, 0, 0], ["Sn", "1d", "1/3", "2/3", 0.5], ["C", "2i", "2/3", "1/3", 0.2426]], "relaxed_in": "r²SCAN", "starting_structure": "a calculated one from the Open Quantum Materials Database"}, "ground_state": {"method": "r²SCAN", "program": "dft", "energy_above_hull_meV_per_atom": 9, "magnetic_order": "none"}, "notes_on_the_results": {"notes": ["In μΩ cm, the resistivity is 1207 times the transport coupling, λ_tr, over the square of the plasma energy in eV, times 0.89 for how fully 300 K excites the phonons, and times 0.94 for the rest: the current favours the states that scatter least, and the bands change within kT of the Fermi level. The rise with temperature and the value at 77 K are by Ziman's formula, which at 77 K lay 10 to 80% above the full Boltzmann equation in our tests.", "The wire is a square one along a, the best of three directions at right angles, whose walls scatter every electron diffusely. Wires in other directions may differ: in our two tests on cubic metals, they gave up to 7% more in NiAl, and about twice as much in ReO₃.", "The mean free path isn't scaled to the converged plasma energy, and its convergence with the mesh for the Fermi surface wasn't checked. With an eighth of the points on the mesh for the Fermi surface, the resistivity comes out within 1%, and the wire's differs by 1%. The full mesh's density of states is within 3% of the converged one. The phonons' own mesh wasn't refined. At q = (0, 0, 0.5) and q = (0.5, 0, 0.5) in the reciprocal axes of the cell that is given, where a distortion would double the primitive cell, the phonons are merely interpolated, so an instability there could be missed."]}, "run_times": {"this_property": ["r²SCAN single point, 2 runs (8 atoms): 7 s (98 k-points) and 21 s (1,024 k-points) on 4 vCPUs (Intel Xeon).", "r²SCAN relaxation (8 atoms, 432 k-points, 4 steps): 19 s on 4 vCPUs (Intel Xeon).", "r²SCAN relaxation (8 atoms, 1,024 k-points, 4 steps): 15 s on 16 vCPUs (Intel Xeon).", "r²SCAN DFPT electron–phonon coupling with its ground state, Boltzmann resistivity and Eliashberg equations (8 atoms, 432 k-points, 16-point q-mesh, 8,192-point fine k- and q-mesh): 11 min on 60 vCPUs (Intel Xeon).", "Together these used 11 vCPU-hours."]}}